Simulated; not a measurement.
{"formula": "BaOs2F12", "space_group": "P-1", "property": "Bader charges", "method": {"name": "r²SCAN+rVV10, with Bader's analysis of the density", "program": "our DFT code", "known_error": "In our tests on over 100 crystals, our DFT code's and VASP's mean charges of an element differed by 0.01 e in the median, and by about 0.3 e at most, in perchlorates, where our DFT code's match a calculation with all the electrons."}, "notes": ["Sites are numbered by element in the order of the structure's list, and are given only where an element's atoms differ by 0.05 e or more.", "A Bader charge is not an oxidation state: in a salt it's usually smaller, and in an alloy it also counts how the atoms share the space.", "Our own script averages the atoms' charges, and gives any maximum of the density on a bond between two like atoms of a non-metal or metalloid to those atoms.", "The values leave out spin–orbit coupling.", "The remaining notes are on the crystal's structure and ground state.", "Without a U, the gap in r²SCAN+rVV10 of a compound with moments on an open d shell can be several times too narrow.", "With spin–orbit coupling a gap in r²SCAN+rVV10 is usually too narrow, so it needn't be nearer the real one than the gap without.", "The magnetic orders were compared without spin–orbit coupling, which is strong on Os, and can change which is lowest.", "r²SCAN+rVV10 can choose the wrong magnetic order, or give one to a crystal that really has none."], "structure": {"cell": {"a": 4.885, "b": 4.893, "c": 8.871, "alpha": 101.99, "beta": 92.09, "gamma": 97.3}, "sites": [["Ba", "1a", 0, 0, 0], ["Os", "2i", 0.3971, 0.3132, 0.7238], ["F", "2i", 0.1118, 0.4643, 0.8498], ["F", "2i", 0.1689, 0.9633, 0.6983], ["F", "2i", 0.2419, 0.3976, 0.55], ["F", "2i", 0.3204, 0.8436, 0.3801], ["F", "2i", 0.38, 0.3298, 0.2227], ["F", "2i", 0.4617, 0.7792, 0.0878]], "relaxed_in": "r²SCAN+rVV10", "starting_structure": "a calculated one from the Open Quantum Materials Database"}, "values": {"mean_charges_e": {"Ba": 1.79, "Os": 2.75, "F": -0.61}, "charges_of_unlike_sites_e": {"F1": -0.68, "F2": -0.6, "F3": -0.52, "F4": -0.54, "F5": -0.62, "F6": -0.68}, "mean_basin_volumes_Å3": {"Ba": 22.7, "Os": 10.3, "F": 13.5}}, "ground_state": {"method": "r²SCAN+rVV10", "program": "our DFT code", "energy_above_hull_meV_per_atom": 0, "magnetic_order": "antiferromagnetic"}, "notes_on_the_results": {"notes": ["The remaining notes are on the crystal's structure and ground state.", "The crystal's relaxation began in space group P1 with 15 atoms in the primitive cell, and ended within 0.03 Å of the higher symmetry of space group P-1."]}, "run_times": {"this_property": ["Our DFT code, r²SCAN+rVV10 single point with Bader charges (30 atoms, 96 k-points, spin-polarised): 72 s on 16 vCPUs (Intel Xeon)."]}}